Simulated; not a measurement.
{"formula": "Cu2ZnGaTe4", "space_group": "I-42m", "property": "surface energy and work function", "of": {"face": "(0 0 1)", "termination": "half a plane of Cu, with 2 Te at 1.43 Å beneath it as cut"}, "method": {"name": "r²SCAN+rVV10 on a slab", "program": "dft", "known_error": "In our r²SCAN tests, work functions were 0.2 eV too low on average and up to 0.7 (37 faces of 16 crystals), and five elements' mean surface energies within 21% of measurement; compounds' are untested."}, "notes": ["The surface stress is rough: in our test on one face of a metal, it went from 0.8 to 1.9 N/m with the mesh and the thickness.", "The cut leaves half of one plane on each side, and a face that ends in a whole plane can have very different values.", "The cut breaks 11.3 Cu–Te (2.54 Å) bonds per nm², for the two new faces together.", "The slab is bare and stoichiometric. A learned potential (PET-OMat) chose its cut and starting positions, from which r²SCAN+rVV10 relaxed it. A reconstruction may have been missed, and no other thickness was tried.", "The values leave out spin–orbit coupling."], "caution": "Some of these results are doubtful; see the notes after them.", "structure": {"cell": {"a": 5.938, "c": 12.036}, "sites": [["Cu", "4d", 0, 0.5, 0.25], ["Zn", "2a", 0, 0, 0], ["Ga", "2b", 0, 0, 0.5], ["Te", "8i", 0.2497, 0.2497, 0.131]], "relaxed_in": "r²SCAN+rVV10", "starting_structure": "a calculated one from the Alexandria database", "slab": {"atoms": 24, "thickness_A": 18.1, "surface_cell": {"a": 5.94, "b": 5.94, "gamma": 90.0}}}, "values": {"surface_energy_J_per_m2": 0.55, "work_function_eV": 5.32, "tensile_surface_stress_averaged_over_directions_N_per_m": 0.4, "outer_atoms_move_out_from_slab_middle_A": {"Cu": -2.81}}, "ground_state": {"method": "r²SCAN+rVV10", "program": "dft", "energy_above_hull_meV_per_atom": 13, "magnetic_order": "none"}, "notes_on_the_results": {"notes": ["Relaxing forms new Cu–Te bonds of 2.78 Å in place of severed ones.", "It moves Cu atoms by up to 2.8 Å, so the values are of a face that has rearranged, and may no longer end as it was cut."]}, "run_times": {"this_property": ["The learned potential PET-OMat, first guess at the structure, which DFT may not use (8 atoms): 7 s on 4 vCPUs (AMD EPYC).", "The learned potential PET-OMat, screening and relaxations of candidate slabs, 3 runs (at most 112 atoms): from 59 s (1 face) to 4.8 min (13 faces) on 16 vCPUs (AMD EPYC), summing to 7.1 min.", "r²SCAN+rVV10 relaxation in a fixed cell, 5 runs (cell with vacuum): from 1.8 min (24 atoms, 25 k-points, 5 steps) to 3.5 min (48 atoms, 20 k-points, 11 steps) on 16 vCPUs, summing to 13 min.", "r²SCAN+rVV10 single point, 10 runs: from 18 s (8 atoms, 1,024 k-points) to 4.5 min (48 atoms, 40 k-points, cell with vacuum) on 16 vCPUs (Intel Xeon), summing to 18 min.", "Together these used 10 vCPU-hours.", "These runs were for 5 cuts of its faces together."]}}